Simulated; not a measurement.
{"formula": "AgSnH2F8", "space_group": "P-1", "property": "magnetic ground state among collinear orders", "method": {"name": "r²SCAN+rVV10", "program": "dft", "known_error": "On insulators without a U in our tests, it told rightly whether a magnet has a net moment or is an antiferromagnet in 124 of 135, missed measured ordered moments by 0.4 μB on average, and gave an order to 9 of 22 that really have none. Its competing phases and elements may have used any of our builds. Put on one zero, their energies agreed within 0.13 meV per atom in nine of ten, but about one magnetic run in fifty ended in another state."}, "notes": ["The moments are spins alone, and a site's is that within a sphere whose radius is about 0.4 of its atom's shortest bond.", "A label such as F1 counts that element's sites, in the structure's order.", "The values with spin–orbit coupling rest on a further run, with no atom moved and the spins started along c. All the others leave it out.", "Without a U, the gap in r²SCAN+rVV10 of a compound with moments on an open d shell can be several times too narrow."], "caution": "Some of these results are doubtful; see the notes after them.", "values": {"magnetic_order": "antiferromagnetic", "kind_of_order_is_decided_in_this_method": true, "net_moment_μB_per_formula_unit": 0.0, "site_moments_μB": {"Ag": [0.59, -0.59], "F1": [0.11, -0.11], "F4": [0.04, -0.04]}, "with_spin_orbit": {"sizes_of_spin_moments_μB": {"Ag": 0.58}}, "without_it_on_the_same_k_points": {"sizes_of_spin_moments_μB": {"Ag": 0.59}}, "list_of_orders": [{"order": "the ground state's order (spins opposed in all of the Ag–Ag pairs at 4.55 Å, none at 4.72 Å and all at 6.92 Å)", "energy_meV_per_magnetic_atom": -0.6}, {"order": "spins opposed in none of the Ag–Ag pairs at 4.55 Å, all at 4.72 Å and all at 6.92 Å", "energy_meV_per_magnetic_atom": -0.6}, {"order": "spins opposed in none of the Ag–Ag pairs at 4.55 Å, all at 4.72 Å and none at 6.92 Å", "energy_meV_per_magnetic_atom": -0.5}, {"order": "spins opposed in all of the Ag–Ag pairs at 4.55 Å, all at 4.72 Å and all at 6.92 Å", "energy_meV_per_magnetic_atom": -0.4}, {"order": "parallel spins", "energy_meV_per_magnetic_atom": 0}]}, "structure": {"cell": {"a": 4.553, "b": 4.721, "c": 6.919, "alpha": 99.24, "beta": 91.22, "gamma": 102.41}, "sites": [["Ag", "1a", 0, 0, 0], ["Sn", "1b", 0, 0, 0.5], ["H", "2i", 0.2795, 0.5412, 0.8412], ["F", "2i", 0.2081, 0.1753, 0.2746], ["F", "2i", 0.2417, 0.2778, 0.7298], ["F", "2i", 0.2681, 0.7423, 0.5065], ["F", "2i", 0.3081, 0.7088, 0.9567]], "relaxed_in": "r²SCAN+rVV10", "starting_structure": "a calculated one from the Alexandria database"}, "ground_state": {"method": "r²SCAN+rVV10", "program": "dft", "energy_above_hull_meV_per_atom": 57}, "notes_on_the_results": {"notes": ["By their coarse meshes of k-points, the list's energies can be several meV off.", "The lowest orders that were compared lie within 1 meV per magnetic atom of each other, so in this method the crystal would order only below about 10 K, if at all, unless other pairs of spins couple more strongly.", "Spins are opposed in all of the Ag–Ag pairs at 4.55 Å and in none at 4.72 Å. The spins form alternating (1 0 −1) layers, 3.8 Å apart.", "This is the lowest state found from nine collinear starts. The list's distances and energies, per Ag, are from rougher runs with fewer k-points, on the structure relaxed from parallel spins. With the full k-points, and relaxed only where that promised a gain, this state lies 0.7 meV per Ag below parallel spins. Relaxing this order promised next to no gain, so its structure is the one to which the parallel start relaxed. The list leaves out further states, from −0.4 up."]}}